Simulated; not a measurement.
{"formula": "K3Mg2PuCl9", "space_group": "C2/m", "property": "effective masses", "method": {"name": "r²SCAN+rVV10 without spin–orbit coupling or phonons, as the bare bands' conductivity masses, averaged over each edge's carriers at 300 K", "program": "The DFT code and BoltzTraP2 26.3.1", "known_error": "Our tests don't cover masses that fail their checks, or that are from a gap under 0.1 eV."}, "notes": ["Carrier masses, by BoltzTraP2 on the DFT code's bands in r²SCAN+rVV10 without spin–orbit coupling, whose gap is 0.06 eV. They are averaged over the carriers in all of a band edge's valleys at 300 K, with one relaxation time. The figures in these notes are only a guide, and aren't given as values.", "Values are capped at 50 mₑ. A heavier mass is only rough, and the interpolation's noise can make it far too light.", "In reality an actinide's 5f bands are much changed by spin–orbit coupling and by correlation, which are left out, so the figures for any edge that is made of them are only a rough guide.", "The remaining notes are on the crystal's structure and ground state.", "The ground state's moments on plutonium are the spins alone, without the orbital moments that spin–orbit coupling brings. The real moments on plutonium, and their order, may be quite different, and in many such metals they vanish.", "r²SCAN puts the filled 5f levels of plutonium too high and the empty ones too low, so the real gap may be much wider than r²SCAN's, as it was by 1.5 to 2 eV in our tests of three dioxides.", "r²SCAN+rVV10 can choose the wrong magnetic order, or give one to a crystal that really has none."], "caution": "Some of these results are doubtful; see the notes after them.", "structure": {"cell": {"a": 12.375, "b": 7.156, "c": 9.256, "beta": 90.1}, "sites": [["K", "2a", 0, 0, 0], ["K", "4i", 0.333, 0, 0.7163], ["Mg", "4i", 0.3353, 0, 0.1559], ["Pu", "2c", 0, 0, 0.5], ["Cl", "2b", 0, 0.5, 0], ["Cl", "4e", 0.25, 0.25, 0], ["Cl", "4i", 0.1823, 0, 0.3215], ["Cl", "8j", 0.0771, 0.2563, 0.7006]], "relaxed_in": "r²SCAN+rVV10", "starting_structure": "a calculated one from the Alexandria database"}, "values": {"electron_mass_mₑ": null, "hole_mass_mₑ": null}, "ground_state": {"method": "r²SCAN+rVV10", "program": "dft", "energy_above_hull_meV_per_atom": 80, "magnetic_order": "ferromagnetic", "kind_of_order_is_decided_in_this_method": false}, "notes_on_the_results": {"notes": ["Electrons, whose edge lies at Γ: 0.37 mₑ at 3° from c and 0.50 across that direction, with a harmonic mean of 0.45. Their density-of-states mass, that of one band with both spins which would hold as many carriers as all their valleys do, is 0.28 mₑ. At the edge's own wavevector, the next band of its spin lies 0.67 eV higher. Among the states within 0.1 eV of the edge, that vertical distance falls to about 0.53 eV. The other spin's edge lies about 0.19 eV higher.", "Holes, whose edge lies at Γ: 21.1 mₑ at 8° from the normal to the bc plane, 37.2 along b and 100 at 8° from c, with a harmonic mean of 35.7. Their density-of-states mass, that of one band with both spins which would hold as many carriers as all their valleys do, is 9.27 mₑ. At the edge's own wavevector, the next band of its spin lies 0.13 eV lower. Among the states within 0.1 eV of the edge, that vertical distance falls to about 0.05 eV. The other spin's edge lies about 5.20 eV lower.", "With a gap under 0.1 eV the masses are unsure, since a slight error in the levels could close it, or change a light mass greatly.", "The remaining notes are on the crystal's structure and ground state.", "The crystal's relaxation began in space group P-3m1 with 15 atoms in the primitive cell, and didn't keep that symmetry.", "A partly filled 5f shell has several states in r²SCAN, and a calculation can end in one that is up to 0.1 eV per atom above the lowest, with another gap and another ranking of the magnetic orders. In our tests, r²SCAN's volumes for metals with moments on plutonium ran from 6% too small to 10% too large. An order of the 5f electrons can distort a crystal far more here than it really does: in our tests it strained a cubic one by 3.5%. In our tests, r²SCAN put plutonium's dihalides, Pu₂Cl₅ and Pu₂Br₅ 50 to 150 meV per atom below mixtures of the metal and the trihalide. That is doubtful, since a study of the phase diagram of Pu and PuCl₃ found no lower chloride (Los Alamos report LADC-5728).", "The magnetic order is undecided, since the lowest states are too close to rank with confidence. The spins lie 7.1 Å or more apart and hardly couple, so they would be paramagnetic at all but the lowest temperatures."]}, "run_times": {"this_property": ["r²SCAN+rVV10 single point with band energies, 6 runs (15 atoms, 240 k-points, spin-polarised): from 1.8 min (bands at 122 k-points) to 4.6 min (bands at 320 k-points) on 16 vCPUs (Intel Xeon), summing to 18 min.", "BoltzTraP2, band interpolation and Boltzmann transport (15 atoms, 6 bands, 256 irreducible k-points): 16 s on 4 vCPUs (AMD EPYC).", "Together these used 4.7 vCPU-hours."]}}